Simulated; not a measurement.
{"formula": "Nb3Co2Si", "space_group": "Fd-3m", "property": "phonon-limited electrical resistivity", "method": {"name": "An attempt at harmonic phonons and their coupling to each spin's electrons by linear response in PBEsol, without spin–orbit coupling", "program": "dft", "known_error": "It leaves out magnons and disorder of the spins, and in our tests it gave 0.24 to 0.79 times the measured resistivities of seven magnets that are ordered at 300 K, and Fe's current a polarisation of 21%, against 77% measured in a film (arXiv:2412.20531)."}, "notes": ["It's in PBEsol since we don't run r²SCAN's linear response on magnets.", "The remaining notes are on the crystal's structure and ground state.", "r²SCAN puts the magnetic metals Cr, Fe and Co too low in energy beside many of their compounds, so one that has been made can seem unstable, most of all where that element is among its competing phases.", "r²SCAN can give a metal moments that are too large, or that the real one lacks, and can choose the wrong order."], "values": {"resistivity_300K_microohm_cm": null}, "structure": {"origin_choice": 2, "cell": {"a": 11.143}, "sites": [["Nb", "48f", 0.4234, 0.125, 0.125], ["Co", "32e", 0.2057, 0.2057, 0.2057], ["Si", "16c", 0, 0, 0]], "relaxed_in": "r²SCAN", "starting_structure": "a calculated one from the Materials Project"}, "ground_state": {"method": "r²SCAN", "program": "dft", "energy_above_hull_meV_per_atom": 64, "magnetic_order": "ferromagnetic"}, "notes_on_the_results": {"notes": ["No value is given. PBEsol loses its moments, so the response would be of another state than the ground state's. Either state may be the real one."]}, "run_times": {"this_property": ["PBEsol single point, 2 runs (24 atoms): 12 s (3×3×3 k-mesh, spin-polarised) and 27 s (7×7×7 k-mesh) on 4 vCPUs.", "PBEsol single point (24 atoms, 7×7×7 k-mesh, spin-polarised): 22 s on 16 vCPUs (Intel Xeon).", "PBEsol relaxation (24 atoms, 5×5×5 k-mesh, 6 steps): 22 s on 16 vCPUs (Intel Xeon).", "Together these used 14 vCPU-minutes."]}}